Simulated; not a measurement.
{"formula": "K3Na2TlF6", "space_group": "C2/m", "property": "relaxed structure and formation energy", "method": {"name": "r²SCAN", "program": "our DFT code", "known_error": "On oxides and halides in our tests, it missed measured formation enthalpies by 0.07 eV per atom and volumes by 1% on average. Its competing phases and elements may have used any of our builds. Put on one zero, their energies agreed within 0.13 meV per atom in nine of ten, but about one magnetic run in fifty ended in another state."}, "notes": ["A learned potential took the relaxation's first steps, and DFT finished it. No distortion of lower symmetry was looked for, except any that an order of spins or orbitals brings, so the crystal may be unstable against one.", "The values with spin–orbit coupling rest on a further run, with no atom moved. All the others leave it out. In our tests on six compounds, our DFT code and VASP differed by 0.01 eV per atom on average in the coupling's effect on the formation energy.", "The hull is built from a list of measured and predicted phases of these elements, in the same method. Most of those were relaxed by a learned potential and then loosely by DFT, which in a few left the potential's cell as it was.", "Without spin–orbit coupling, which lowers free atoms of Tl, Pb, Bi and Po, the cohesive energy is too high.", "A label such as K1 counts that element's sites, in the structure's order.", "The formation energy is relative to bcc K, bcc Na, hcp Tl and F₂ molecules.", "Our list of phases has no other structure of this formula, so none was compared.", "Without spin–orbit coupling, the gap in r²SCAN of a halide of Tl or Pb is typically about 10% too narrow.", "With spin–orbit coupling a gap in r²SCAN is usually too narrow, so it needn't be nearer the real one than the gap without."], "values": {"formation_energy_eV_per_atom": -2.7, "energy_above_hull_meV_per_atom": 61, "cohesive_energy_eV_per_atom": 3.71, "band_gap_eV": 4.27, "gap_is_direct": true, "least_direct_gap_eV": 4.27, "density_g_per_cm3": 3.89, "volume_Å3_per_atom": 17.15, "magnetic_order": "none", "formation_energy_with_spin_orbit_eV_per_atom": -2.686, "band_gap_with_spin_orbit_eV": 3.99, "least_direct_gap_with_spin_orbit_eV": 3.99, "dimensions_of_bonding": 3, "is_polar": false, "nearest_neighbours_Å": {"Na–F": 2.35, "K–F": 2.51, "Tl–F": 2.66}, "neighbours": {"K1": "6 F (4 at 2.52 and 2 at 2.69 Å) [KF₆ octahedron, angles 83 to 97°]", "K2": "6 F at 2.51 to 2.77 Å [KF₆ octahedron, uneven bonds, angles 83 to 95°]", "Na": "6 F at 2.35 to 2.52 Å [NaF₆ octahedron, angles 86 to 96°]", "Tl": "6 F (2 at 2.66 and 4 at 2.68 Å) [TlF₆ octahedron, angles 82 to 98°]", "F1": "3 K (1 at 2.51 and 2 at 2.73 Å), 2 Na at 2.52 Å and 1 Tl at 2.66 Å", "F2": "3 Na (1 at 2.35 and 2 at 2.45 Å) and 3 K (2 at 2.67 and 1 at 2.69 Å)", "F3": "1 Na at 2.41 Å, 3 K (2 at 2.52 and 1 at 2.77 Å) and 2 Tl at 2.68 Å"}, "shortest_distances_of_other_pairs_Å": {"Na–Na": 3.45, "K–Na": 3.59, "K–K": 3.61, "K–Tl": 3.62, "Tl–Tl": 3.64, "Na–Tl": 3.75}, "lowest_mixture_of_other_formulas": [{"formula": "KF", "space_group": "Fm-3m", "share_of_atoms": 0.5, "formation_energy_eV_per_atom": -2.929, "structure_is_from": "the Materials Project"}, {"formula": "NaF", "space_group": "Fm-3m", "share_of_atoms": 0.333, "formation_energy_eV_per_atom": -2.951, "structure_is_from": "the Materials Project"}, {"formula": "TlF", "space_group": "Pbcm", "share_of_atoms": 0.167, "formation_energy_eV_per_atom": -1.882, "structure_is_from": "the Materials Project"}], "energy_above_that_mixture_meV_per_atom": 61}, "structure": {"cell": {"a": 15.795, "b": 3.638, "c": 7.358, "beta": 103.22}, "sites": [["K", "2a", 0, 0, 0], ["K", "4i", 0.3358, 0, 0.6712], ["Na", "4i", 0.3275, 0, 0.1541], ["Tl", "2c", 0, 0, 0.5], ["F", "4i", 0.1728, 0, 0.6099], ["F", "4i", 0.1749, 0, 0.0699], ["F", "4i", 0.4839, 0, 0.2274]], "relaxed_in": "r²SCAN", "before_relaxation": {"source": "a calculated one from the Alexandria database", "space_group": "C2/m", "cell": {"a": 16.099, "b": 3.712, "c": 7.495, "beta": 103.29}, "sites": [["K", "2a", 0, 0, 0], ["K", "4i", 0.3343, 0, 0.6718], ["Na", "4i", 0.3281, 0, 0.1546], ["Tl", "2c", 0, 0, 0.5], ["F", "4i", 0.172, 0, 0.6067], ["F", "4i", 0.1751, 0, 0.0702], ["F", "4i", 0.4863, 0, 0.2289]]}}, "notes_on_the_results": {"notes": ["Through its 6 F, Na shares edges with 4 Na and 2 Tl. Through its 6 F, Tl shares edges with 4 Na and 2 Tl. That count leaves out K.", "No moments survive from a start with parallel spins.", "The band gap is direct, at the zone-boundary point k = (0.5, 0.5, −0.5). Here k is in the reciprocal axes of the conventional cell."]}, "run_times": {"relaxation_and_ground_state": ["The learned potential PET-MAD, first guess at the structure, which DFT may not use (12 atoms): 16 s on 4 vCPUs (AMD EPYC).", "Our DFT code, r²SCAN single point, 3 runs (12 atoms): from 5 s (36 k-points) to 15 s (60 k-points, spin-polarised) on 4 vCPUs (Intel Xeon), summing to 34 s.", "Our DFT code, r²SCAN relaxation (12 atoms, 60 k-points, 4 steps): 7 s on 16 vCPUs (Intel Xeon).", "Our DFT code, r²SCAN single point with band energies (12 atoms, 60 k-points, bands at 103 k-points): 9 s on 16 vCPUs (AMD EPYC).", "Our DFT code, r²SCAN single point with band energies (12 atoms, 60 k-points, bands at 7 k-points): 7 s on 4 vCPUs (Intel Xeon).", "Our DFT code, r²SCAN+SOC single point with band energies, 2 runs (12 atoms, 36 k-points): 8 s (with a search for the band edges over many further k-points) and 12 s (bands at 9 k-points) on 16 vCPUs (Intel Xeon).", "Together these used 13 vCPU-minutes."]}}